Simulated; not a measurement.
{"formula": "Ba2LaMoO6", "space_group": "C2/m", "property": "orbital make-up of the electronic states", "method": {"name": "r²SCAN+U (U = 2.7 eV on Mo), with Löwdin's projections of the states", "program": "our DFT code", "known_error": "In our tests on eleven compounds of Cr to Ni, VASP's U, which acts on other orbitals than our DFT code's, gave the d states 1 to 9 points more of the valence edge, in one made the lowest empty state another band's, and moved the d states' centre up by up to 0.4 eV and the anion's p down by up to 0.6 in the five where those were compared, while another choice of orbitals often changes a share by 10 to 60% of itself."}, "notes": ["Our DFT code projects the states on free atoms' orbitals, made orthogonal by Löwdin's method, and our own script averages over energy, so counts and shares are approximate.", "A shell's centre is the mean energy of the middle 80% of its filled states, over all its element's atoms, and its marks are the means around their 10% and 90% points. Its count includes its share of the bonds, so a formally empty shell has one too.", "What a shell has below the lowest energy that is counted, as in the 2s bands of N, O and F, is left out, so its count can be short.", "Energies are from the valence-band top, and states are counted down to −12 eV, or −17 for Ba 5p. A shell may have gaps between its marks, so its centre is a mean and needn't be a level. Weight in a distant band can pull a mark far out, and the centre too.", "The U lowers the filled states of the shell that it acts on and raises the empty ones, so these figures depend on its size.", "The shares of the highest filled and the lowest empty state are means over any states that are degenerate with them. Those within 0.3 eV can differ, since a flatter band nearby can outweigh that state.", "The rest of the states lies in shells that aren't named, such as most elements' outer s, or in no orbital, as between the atoms. Most metals' empty p shells aren't projected on, so their neighbours' counts and shares take in part of that weight.", "The empty d shell of Ba is projected on for the shares, and not for the counts.", "The d shells of Ba and La are wide enough to take in part of the neighbours' states, so their weight in the filled states can be too high.", "The f shell of La is empty in the free atom, so its count is mixed in from other states, and its weight in the filled states depends much on the projection.", "These states are calculated without spin–orbit coupling, which would split Ba 5p.", "The remaining notes are on the crystal's structure and ground state.", "The gap in r²SCAN+U may be too narrow, but a U on Mo or W can also open a gap in a crystal that is really a metal.", "r²SCAN+U can choose the wrong magnetic order, or give one to a crystal that really has none.", "A U can give moments to a compound with one d electron that really has none, as it does the metal SrVO₃, and VO₂, whose ions really pair."], "caution": "The crystal's structure or ground state is in some doubt; see the notes after the results.", "structure": {"cell": {"a": 10.435, "b": 6.107, "c": 6.168, "beta": 125.54}, "sites": [["Ba", "4i", 0.2471, 0, 0.7376], ["La", "2a", 0, 0, 0], ["Mo", "2d", 0, 0.5, 0.5], ["O", "4i", 0.2807, 0, 0.2126], ["O", "8j", 0.0385, 0.2666, 0.3105]], "relaxed_in": "r²SCAN+U (U = 2.7 eV on Mo)", "starting_structure": "a calculated one, made by putting other elements into a structure from the Materials Project or the Crystallography Open Database and relaxing it with the learned potential PET-OMat"}, "values": {"filled_shells": {"Ba 5p": {"electrons_per_atom": 5.9, "centre_eV": -12.36, "lower_mark_eV": -12.5, "upper_mark_eV": -11.8}, "La 5d": {"electrons_per_atom": 1.2, "centre_eV": -3.65, "lower_mark_eV": -5.5, "upper_mark_eV": -2.2}, "La 4f": {"electrons_per_atom": 0.3, "centre_eV": -2.73, "lower_mark_eV": -4.5, "upper_mark_eV": -1.7}, "Mo 4d": {"electrons_per_atom": 3.4, "centre_eV": -4.66, "lower_mark_eV": -5.6, "upper_mark_eV": -1.0}, "O 2p": {"electrons_per_atom": 4.9, "centre_eV": -3.17, "lower_mark_eV": -5.1, "upper_mark_eV": -1.9}}, "shares_within_0.3_eV_of_the_valence_band_top_percent": {"Mo 4d": 46, "O 2p": 41, "Ba 5d": 5, "La 5d": 4, "La 4f": 1, "the rest": 4}, "shares_within_0.3_eV_of_the_conduction_band_bottom_percent": {"Mo 4d": 63, "O 2p": 15, "La 5d": 12, "Ba 5d": 6, "La 4f": 1, "the rest": 3}, "shares_of_the_highest_filled_state_percent": {"Mo 4d": 45, "O 2p": 43, "Ba 5d": 5, "La 4f": 2, "the rest": 4}, "shares_of_the_lowest_empty_state_percent": {"Mo 4d": 64, "La 5d": 16, "O 2p": 12, "Ba 5d": 6, "the rest": 3}}, "ground_state": {"method": "r²SCAN+U", "program": "our DFT code", "energy_above_hull_meV_per_atom": 16, "magnetic_order": "antiferromagnetic"}, "notes_on_the_results": {"notes": ["The highest energy at which Ba 5p holds most of the states is −12.13 eV, and the next band begins 5.95 eV above that.", "The remaining notes are on the crystal's structure and ground state.", "The electrons with a U may settle in several states, and this is the lowest that a search found in this cell."]}, "run_times": {"this_property": ["Our DFT code, r²SCAN+U single point with density of states, 2 runs (20 atoms, 48 k-points, 567-point k-mesh for the density of states, spin-polarised): 2.2 to 2.7 min each on 16 vCPUs (AMD EPYC).", "Of these, the runs added for the analysis of the shells (methods run: r²SCAN+U) used 36 vCPU-minutes.", "Of these, the runs added for the analysis of the band edges (methods run: r²SCAN+U) used 43 vCPU-minutes.", "A calculation may also rest on runs that weren't added for it."]}}